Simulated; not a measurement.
{"formula": "RbNaRhCl6", "space_group": "P312", "property": "refractive index and optical absorption", "method": {"name": "r²SCAN+rVV10 by independent particles, moved to HSE06's gap, without excitons, local fields, phonons or spin–orbit coupling", "program": "dft", "known_error": "We have no test on magnets, and in our tests on 54 other crystals with direct gaps over 1.2 eV, it missed the refractive index measured below the gap by 3% on average."}, "notes": ["The onsets share the error of HSE06's gap. In our one test on a magnet of a 4d or 5d metal HSE06's gap was about 2 eV wider than the measured one, and in 44 magnetic insulators of 3d metals it missed by 0.7 eV on average.", "The remaining notes are on the crystal's structure and ground state.", "Without a U, the gap in r²SCAN+rVV10 of a compound with moments on an open d shell can be several times too narrow.", "r²SCAN+rVV10 can choose the wrong magnetic order, or give one to a crystal that really has none."], "caution": "Some of these results are doubtful; see the notes after them.", "structure": {"cell": {"a": 6.709, "c": 6.842}, "sites": [["Rb", "1a", 0, 0, 0], ["Na", "1d", "1/3", "2/3", 0.5], ["Rh", "1f", "2/3", "1/3", 0.5], ["Cl", "6l", 0.3875, 0.0471, 0.6963]], "relaxed_in": "r²SCAN+rVV10", "starting_structure": "a calculated one from the Alexandria database"}, "values": {"refractive_index_at_long_wavelengths": 1.97, "electronic_permittivity": 3.87, "refractive_index_at_589_nm": 1.98, "refractive_index_at_589_nm_by_polarisation": {"across c": 1.86, "along c": 2.2}, "birefringence_at_long_wavelengths": 0.143, "birefringence_at_589_nm": 0.338, "abbe_number": null, "onset_of_direct_absorption_at_1_per_μm_eV": 1.54, "onset_above_band_gap_eV": 0.19, "onset_of_direct_absorption_at_10_per_μm_eV": 1.57, "direct_absorption_at_589_nm_per_μm": 2.9, "efficiency_of_an_ideal_solar_cell_0.5_μm_thick_by_direct_absorption_percent": 24.0}, "ground_state": {"method": "r²SCAN+rVV10", "program": "dft", "energy_above_hull_meV_per_atom": 99, "magnetic_order": "antiferromagnetic", "kind_of_order_is_decided_in_this_method": false}, "notes_on_the_results": {"notes": ["Every transition is moved up by 1.30 eV, which makes the least direct gap 1.54 eV, as in HSE06. The band gap in HSE06 is 1.35 eV, and without phonons nothing is absorbed between the two.", "The transition across r²SCAN+rVV10's least direct gap is forbidden or nearly so: its Kane energy 2|p|²/m is under 0.01 eV. The first transition at that point whose mean Kane energy is 1 eV or more lies 2.99 eV higher. But absorption is strong just above that gap, so the transition across the least direct gap doesn't describe the edge.", "Some polarisation reaches 1 per μm at 1.54 eV, and at 2.01 eV all of them do, a spread of 0.47 eV. By axis, it is first reached at 1.54 eV across c and 1.99 eV along c. In between, the strongest absorption falls back to 0.56 per μm, at 1.95 eV.", "Up to 9 eV, the mean ε₂, smoothed by 0.1 eV, has 6 peaks, of which the lowest in energy and the most prominent are 3.3 at 1.6 eV, 2.1 at 2.8 eV, 5.1 at 4.8 eV and 10 at 6.4 eV.", "Light of 589 nm lies above the direct gap, so the index there is the real part of a complex one, which we haven't tested and which can change fast with the wavelength. The mean index rises by 0.3583 from 656 to 486 nm, for an Abbe number of 2.8, which doesn't count, since the crystal absorbs at or near those wavelengths.", "Sunlight (AM1.5G) offers 34.8 mA/cm² above the band gap of 1.35 eV, of which a film 500 nm thick on a mirror, with no reflection at its front, absorbs 25.1 by direct transitions. With only the radiative loss of a perfect absorber with that gap, a film's efficiency would be 24.0%. That is as uncertain as the absorption near the edge.", "The shift exceeds the gap that it corrects, so the strength of the absorption near the edge is uncertain. Where that absorption is strong, the index is uncertain too, even at long wavelengths. In a magnet one shift for all transitions is crude, and those within an ion's own shell, which colour many such crystals, are missing.", "The remaining notes are on the crystal's structure and ground state.", "The magnetic order is undecided, since the lowest states are too close to rank with confidence.", "The Rh ions lie on a symmetry axis and, by a rough count from the net moment, may have their d level partly filled. Uniform strains that split it led to no clearly lower state, but no run started from a Jahn–Teller distortion that alternates from ion to ion. So r²SCAN+rVV10 could have missed a gap that needs such a distortion, or an order of the orbitals or charges.", "The ground state leaves out spin–orbit coupling, which is strong on Rh, and can change or remove the moments, and with them the order and any gap."]}, "run_times": {"this_property": ["HSE06 single point with band energies (18 atoms, 18 k-points, bands at 2 k-points, spin-polarised): 44 s on 16 vCPUs (Intel Xeon).", "r²SCAN+rVV10 single point with independent-particle optics (18 atoms, 256 k-points, 181 bands, k·p interpolation between the k-points, spin-polarised): 3.2 min on 16 vCPUs (Intel Xeon).", "r²SCAN+rVV10 single point with independent-particle optics (18 atoms, 256 k-points, 1 k-point for the optics, 34 empty bands, spin-polarised): 1.8 min on 16 vCPUs (Intel Xeon).", "Together these used 91 vCPU-minutes."]}}